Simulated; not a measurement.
{"series": "dissociative adsorption, as the site's atoms change (reaction: BH₃(g) → BH₂* + H*; crystal: Si; face: (001)-2×1; cover of the other sites: H; site: the two atoms of one dimer)", "what_changes": "the site's atoms", "about": "These values are gathered from the members' own records, and the series may have further members that aren't given here. A pair of members is compared in the methods that have both. The methods disagree on it if two put it in opposite orders, each by more than any stated margin, and it's otherwise too close to tell if one is within that margin. Signs are counted likewise. A percentage is null where the mean size is within the margin. Agreement between methods doesn't show that they're right.", "quantities": [{"quantity": "the barrier from the lowest earlier minimum on the surface to the saddle, in eV", "methods_and_checks": ["Plane-wave PAW DFT on slabs in the DFT code, with no zero-point terms. A learned potential proposed the structures, r²SCAN+rVV10 converged them, and any other method is a single point on those. This sort of step missed our check against measurements. Against 3 measured activation energies of hydrides' and HCl's sticking on Si(001) and Ge(001), with zero-point terms added and the lowest of our mechanisms for each, r²SCAN+rVV10 was off by 0.33 eV on average (98% of their mean size), and too low in each. On the same structures the error was 0.26 eV (77%) in HSE06-D3(BJ), 0.21 eV (62%) in rev-vdW-DF2, 0.19 eV (57%) in RPBE. An apparent activation energy of sticking is only a rough measure of the saddle's energy from the gas. RPBE has no dispersion term, so can put a state that dispersion binds, as it does a large adsorbed molecule, far too high. The methods' agreement is therefore also counted without it. A value “on a cluster” is a hybrid's on the slab, corrected to the named method on a cluster that is cut from it, and so isn't independent of that hybrid's."], "members": [{"member": "at the two atoms of one dimer (bare Ge and bare Ge)", "r²SCAN+rVV10": 0.06, "CCSD(T) on a cluster": 0.0, "HSE06-D3(BJ)": 0.06, "rev-vdW-DF2": 0.08, "RPBE": 0.09, "ωB97M-V": 0.0}, {"member": "at the two atoms of one dimer (bare Si and bare Ge)", "note": "Its own record lists a doubt.", "r²SCAN+rVV10": 0.07, "CCSD(T) on a cluster": 0.02, "HSE06-D3(BJ)": 0.07, "rev-vdW-DF2": 0.07, "RPBE": 0.08, "ωB97M-V": 0.02}, {"member": "at the two atoms of one dimer (bare Si and bare Si)", "note": "Its own record lists a doubt. Its path starts with one bond already parted, for which no saddle was located.", "r²SCAN+rVV10": 0.05, "CCSD(T) on a cluster": 0.0, "HSE06-D3(BJ)": 0.06, "rev-vdW-DF2": 0.04, "RPBE": 0.04, "ωB97M-V on a cluster": 0.0}], "agreement": {"margin": 0.03, "all methods but CCSD(T) on a cluster and RPBE and ωB97M-V on a cluster": {"on_each_member's_sign": {"agree": 1, "disagree": 0, "too_close_to_tell": 2}, "on_each_pair's_order": {"agree": 0, "disagree": 0, "too_close_to_tell": 3}}, "all methods": {"on_each_member's_sign": {"agree": 0, "disagree": 0, "too_close_to_tell": 3}, "on_each_pair's_order": {"agree": 0, "disagree": 0, "too_close_to_tell": 3}}, "HSE06-D3(BJ) against r²SCAN+rVV10": {"on_each_member's_sign": {"agree": 3, "disagree": 0}, "on_each_pair's_order": {"agree": 0, "disagree": 0, "too_close_to_tell": 3}, "mean_difference": 0.00333, "mean_absolute_difference_as_percent_of_the_mean_size": 5.6, "mean_absolute_difference_in_changes_between_members_as_percent_of_their_mean_size": null}, "rev-vdW-DF2 against r²SCAN+rVV10": {"on_each_member's_sign": {"agree": 3, "disagree": 0}, "on_each_pair's_order": {"agree": 0, "disagree": 0, "too_close_to_tell": 3}, "mean_difference": 0.00333, "mean_absolute_difference_as_percent_of_the_mean_size": 16.7, "mean_absolute_difference_in_changes_between_members_as_percent_of_their_mean_size": null}, "ωB97M-V against r²SCAN+rVV10": {"on_each_member's_sign": {"agree": 0, "disagree": 0, "too_close_to_tell": 2}, "on_each_pair's_order": {"agree": 0, "disagree": 0, "too_close_to_tell": 1}, "mean_difference": -0.055, "mean_absolute_difference_as_percent_of_the_mean_size": 84.6, "mean_absolute_difference_in_changes_between_members_as_percent_of_their_mean_size": null}, "CCSD(T) on a cluster against r²SCAN+rVV10": {"on_each_member's_sign": {"agree": 0, "disagree": 0, "too_close_to_tell": 3}, "on_each_pair's_order": {"agree": 0, "disagree": 0, "too_close_to_tell": 3}, "mean_difference": -0.0533, "mean_absolute_difference_as_percent_of_the_mean_size": 88.9, "mean_absolute_difference_in_changes_between_members_as_percent_of_their_mean_size": null}, "RPBE against r²SCAN+rVV10": {"on_each_member's_sign": {"agree": 3, "disagree": 0}, "on_each_pair's_order": {"agree": 0, "disagree": 0, "too_close_to_tell": 3}, "mean_difference": 0.01, "mean_absolute_difference_as_percent_of_the_mean_size": 27.8, "mean_absolute_difference_in_changes_between_members_as_percent_of_their_mean_size": null}}}, {"quantity": "the largest rise on the whole way from the reactants to the products, any desorption included, in eV", "methods_and_checks": ["Plane-wave PAW DFT on slabs in the DFT code, with no zero-point terms. A learned potential proposed the structures, r²SCAN+rVV10 converged them, and any other method is a single point on those. This sort of step missed our check against measurements. Against 3 measured activation energies of hydrides' and HCl's sticking on Si(001) and Ge(001), with zero-point terms added and the lowest of our mechanisms for each, r²SCAN+rVV10 was off by 0.33 eV on average (98% of their mean size), and too low in each. On the same structures the error was 0.26 eV (77%) in HSE06-D3(BJ), 0.21 eV (62%) in rev-vdW-DF2, 0.19 eV (57%) in RPBE. An apparent activation energy of sticking is only a rough measure of the saddle's energy from the gas. RPBE has no dispersion term, so can put a state that dispersion binds, as it does a large adsorbed molecule, far too high. The methods' agreement is therefore also counted without it. A value “on a cluster” is a hybrid's on the slab, corrected to the named method on a cluster that is cut from it, and so isn't independent of that hybrid's."], "members": [{"member": "at the two atoms of one dimer (bare Ge and bare Ge)", "r²SCAN+rVV10": 0.06, "CCSD(T) on a cluster": 0.0, "HSE06-D3(BJ)": 0.06, "rev-vdW-DF2": 0.08, "RPBE": 0.09, "ωB97M-V": 0.0}, {"member": "at the two atoms of one dimer (bare Si and bare Ge)", "note": "Its own record lists a doubt.", "r²SCAN+rVV10": 0.07, "CCSD(T) on a cluster": 0.02, "HSE06-D3(BJ)": 0.07, "rev-vdW-DF2": 0.07, "RPBE": 0.08, "ωB97M-V": 0.02}, {"member": "at the two atoms of one dimer (bare Si and bare Si)", "note": "Its own record lists a doubt. Its path starts with one bond already parted, for which no saddle was located.", "r²SCAN+rVV10": 0.05, "CCSD(T) on a cluster": 0.0, "HSE06-D3(BJ)": 0.06, "rev-vdW-DF2": 0.04, "RPBE": 0.04, "ωB97M-V on a cluster": 0.0}], "agreement": {"margin": 0.03, "all methods but CCSD(T) on a cluster and RPBE and ωB97M-V on a cluster": {"on_each_member's_sign": {"agree": 1, "disagree": 0, "too_close_to_tell": 2}, "on_each_pair's_order": {"agree": 0, "disagree": 0, "too_close_to_tell": 3}}, "all methods": {"on_each_member's_sign": {"agree": 0, "disagree": 0, "too_close_to_tell": 3}, "on_each_pair's_order": {"agree": 0, "disagree": 0, "too_close_to_tell": 3}}, "HSE06-D3(BJ) against r²SCAN+rVV10": {"on_each_member's_sign": {"agree": 3, "disagree": 0}, "on_each_pair's_order": {"agree": 0, "disagree": 0, "too_close_to_tell": 3}, "mean_difference": 0.00333, "mean_absolute_difference_as_percent_of_the_mean_size": 5.6, "mean_absolute_difference_in_changes_between_members_as_percent_of_their_mean_size": null}, "rev-vdW-DF2 against r²SCAN+rVV10": {"on_each_member's_sign": {"agree": 3, "disagree": 0}, "on_each_pair's_order": {"agree": 0, "disagree": 0, "too_close_to_tell": 3}, "mean_difference": 0.00333, "mean_absolute_difference_as_percent_of_the_mean_size": 16.7, "mean_absolute_difference_in_changes_between_members_as_percent_of_their_mean_size": null}, "ωB97M-V against r²SCAN+rVV10": {"on_each_member's_sign": {"agree": 0, "disagree": 0, "too_close_to_tell": 2}, "on_each_pair's_order": {"agree": 0, "disagree": 0, "too_close_to_tell": 1}, "mean_difference": -0.055, "mean_absolute_difference_as_percent_of_the_mean_size": 84.6, "mean_absolute_difference_in_changes_between_members_as_percent_of_their_mean_size": null}, "CCSD(T) on a cluster against r²SCAN+rVV10": {"on_each_member's_sign": {"agree": 0, "disagree": 0, "too_close_to_tell": 3}, "on_each_pair's_order": {"agree": 0, "disagree": 0, "too_close_to_tell": 3}, "mean_difference": -0.0533, "mean_absolute_difference_as_percent_of_the_mean_size": 88.9, "mean_absolute_difference_in_changes_between_members_as_percent_of_their_mean_size": null}, "RPBE against r²SCAN+rVV10": {"on_each_member's_sign": {"agree": 3, "disagree": 0}, "on_each_pair's_order": {"agree": 0, "disagree": 0, "too_close_to_tell": 3}, "mean_difference": 0.01, "mean_absolute_difference_as_percent_of_the_mean_size": 27.8, "mean_absolute_difference_in_changes_between_members_as_percent_of_their_mean_size": null}}}, {"quantity": "the saddle's energy from the gas, in eV", "methods_and_checks": ["Plane-wave PAW DFT on slabs in the DFT code, with no zero-point terms. A learned potential proposed the structures, r²SCAN+rVV10 converged them, and any other method is a single point on those. This sort of step missed our check against measurements. Against 3 measured activation energies of hydrides' and HCl's sticking on Si(001) and Ge(001), with zero-point terms added and the lowest of our mechanisms for each, r²SCAN+rVV10 was off by 0.33 eV on average (98% of their mean size), and too low in each. On the same structures the error was 0.26 eV (77%) in HSE06-D3(BJ), 0.21 eV (62%) in rev-vdW-DF2, 0.19 eV (57%) in RPBE. An apparent activation energy of sticking is only a rough measure of the saddle's energy from the gas. RPBE has no dispersion term, so can put a state that dispersion binds, as it does a large adsorbed molecule, far too high. The methods' agreement is therefore also counted without it. A value “on a cluster” is a hybrid's on the slab, corrected to the named method on a cluster that is cut from it, and so isn't independent of that hybrid's."], "members": [{"member": "at the two atoms of one dimer (bare Ge and bare Ge)", "r²SCAN+rVV10": -1.6, "CCSD(T) on a cluster": -1.54, "HSE06-D3(BJ)": -1.59, "rev-vdW-DF2": -1.29, "RPBE": -0.95, "ωB97M-V": -1.55}, {"member": "at the two atoms of one dimer (bare Si and bare Ge)", "note": "Its own record lists a doubt.", "r²SCAN+rVV10": -1.94, "CCSD(T) on a cluster": -1.85, "HSE06-D3(BJ)": -1.91, "rev-vdW-DF2": -1.66, "RPBE": -1.33, "ωB97M-V": -1.88}, {"member": "at the two atoms of one dimer (bare Si and bare Si)", "note": "Its own record lists a doubt. Its path starts with one bond already parted, for which no saddle was located.", "r²SCAN+rVV10": -2.25, "CCSD(T) on a cluster": -2.01, "HSE06-D3(BJ)": -2.21, "rev-vdW-DF2": -2.02, "RPBE": -1.71, "ωB97M-V on a cluster": -2.12}], "agreement": {"margin": 0.03, "all methods but CCSD(T) on a cluster and RPBE and ωB97M-V on a cluster": {"on_each_member's_sign": {"agree": 3, "disagree": 0}, "on_each_pair's_order": {"agree": 3, "disagree": 0}}, "all methods": {"on_each_member's_sign": {"agree": 3, "disagree": 0}, "on_each_pair's_order": {"agree": 3, "disagree": 0}}, "HSE06-D3(BJ) against r²SCAN+rVV10": {"on_each_member's_sign": {"agree": 3, "disagree": 0}, "on_each_pair's_order": {"agree": 3, "disagree": 0}, "mean_difference": 0.0267, "mean_absolute_difference_as_percent_of_the_mean_size": 1.4, "mean_absolute_difference_in_changes_between_members_as_percent_of_their_mean_size": 4.6}, "rev-vdW-DF2 against r²SCAN+rVV10": {"on_each_member's_sign": {"agree": 3, "disagree": 0}, "on_each_pair's_order": {"agree": 3, "disagree": 0}, "mean_difference": 0.273, "mean_absolute_difference_as_percent_of_the_mean_size": 14.2, "mean_absolute_difference_in_changes_between_members_as_percent_of_their_mean_size": 12.3}, "ωB97M-V against r²SCAN+rVV10": {"on_each_member's_sign": {"agree": 2, "disagree": 0}, "on_each_pair's_order": {"agree": 1, "disagree": 0}, "mean_difference": 0.055, "mean_absolute_difference_as_percent_of_the_mean_size": 3.1, "mean_absolute_difference_in_changes_between_members_as_percent_of_their_mean_size": 2.9}, "CCSD(T) on a cluster against r²SCAN+rVV10": {"on_each_member's_sign": {"agree": 3, "disagree": 0}, "on_each_pair's_order": {"agree": 3, "disagree": 0}, "mean_difference": 0.13, "mean_absolute_difference_as_percent_of_the_mean_size": 6.7, "mean_absolute_difference_in_changes_between_members_as_percent_of_their_mean_size": 27.7}, "RPBE against r²SCAN+rVV10": {"on_each_member's_sign": {"agree": 3, "disagree": 0}, "on_each_pair's_order": {"agree": 3, "disagree": 0}, "mean_difference": 0.6, "mean_absolute_difference_as_percent_of_the_mean_size": 31.1, "mean_absolute_difference_in_changes_between_members_as_percent_of_their_mean_size": 16.9}}}, {"quantity": "the adsorption energy, in eV", "methods_and_checks": ["Plane-wave PAW DFT on slabs in the DFT code, with no zero-point terms. A learned potential proposed the structures, r²SCAN+rVV10 converged them, and any other method is a single point on those. This sort of step missed our check against measurements. Against 3 measured activation energies of hydrides' and HCl's sticking on Si(001) and Ge(001), with zero-point terms added and the lowest of our mechanisms for each, r²SCAN+rVV10 was off by 0.33 eV on average (98% of their mean size), and too low in each. On the same structures the error was 0.26 eV (77%) in HSE06-D3(BJ), 0.21 eV (62%) in rev-vdW-DF2, 0.19 eV (57%) in RPBE. An apparent activation energy of sticking is only a rough measure of the saddle's energy from the gas. RPBE has no dispersion term, so can put a state that dispersion binds, as it does a large adsorbed molecule, far too high. The methods' agreement is therefore also counted without it. A value “on a cluster” is a hybrid's on the slab, corrected to the named method on a cluster that is cut from it, and so isn't independent of that hybrid's."], "members": [{"member": "at the two atoms of one dimer (bare Ge and bare Ge)", "r²SCAN+rVV10": -1.66, "CCSD(T) on a cluster": -1.54, "HSE06-D3(BJ)": -1.65, "rev-vdW-DF2": -1.37, "RPBE": -1.04, "ωB97M-V": -1.54}, {"member": "at the two atoms of one dimer (bare Si and bare Ge)", "note": "Its own record lists a doubt.", "r²SCAN+rVV10": -2.01, "CCSD(T) on a cluster": -1.86, "HSE06-D3(BJ)": -1.99, "rev-vdW-DF2": -1.74, "RPBE": -1.41, "ωB97M-V": -1.89}], "agreement": {"margin": 0.03, "all methods but CCSD(T) on a cluster and RPBE": {"on_each_member's_sign": {"agree": 2, "disagree": 0}, "on_each_pair's_order": {"agree": 1, "disagree": 0}}, "all methods": {"on_each_member's_sign": {"agree": 2, "disagree": 0}, "on_each_pair's_order": {"agree": 1, "disagree": 0}}, "HSE06-D3(BJ) against r²SCAN+rVV10": {"on_each_member's_sign": {"agree": 2, "disagree": 0}, "on_each_pair's_order": {"agree": 1, "disagree": 0}, "mean_difference": 0.015, "mean_absolute_difference_as_percent_of_the_mean_size": 0.8, "mean_absolute_difference_in_changes_between_members_as_percent_of_their_mean_size": 2.9}, "rev-vdW-DF2 against r²SCAN+rVV10": {"on_each_member's_sign": {"agree": 2, "disagree": 0}, "on_each_pair's_order": {"agree": 1, "disagree": 0}, "mean_difference": 0.28, "mean_absolute_difference_as_percent_of_the_mean_size": 15.3, "mean_absolute_difference_in_changes_between_members_as_percent_of_their_mean_size": 5.7}, "ωB97M-V against r²SCAN+rVV10": {"on_each_member's_sign": {"agree": 2, "disagree": 0}, "on_each_pair's_order": {"agree": 1, "disagree": 0}, "mean_difference": 0.12, "mean_absolute_difference_as_percent_of_the_mean_size": 6.5, "mean_absolute_difference_in_changes_between_members_as_percent_of_their_mean_size": 0.0}, "CCSD(T) on a cluster against r²SCAN+rVV10": {"on_each_member's_sign": {"agree": 2, "disagree": 0}, "on_each_pair's_order": {"agree": 1, "disagree": 0}, "mean_difference": 0.135, "mean_absolute_difference_as_percent_of_the_mean_size": 7.4, "mean_absolute_difference_in_changes_between_members_as_percent_of_their_mean_size": 8.6}, "RPBE against r²SCAN+rVV10": {"on_each_member's_sign": {"agree": 2, "disagree": 0}, "on_each_pair's_order": {"agree": 1, "disagree": 0}, "mean_difference": 0.61, "mean_absolute_difference_as_percent_of_the_mean_size": 33.2, "mean_absolute_difference_in_changes_between_members_as_percent_of_their_mean_size": 5.7}}}, {"quantity": "the reaction energy, in eV", "methods_and_checks": ["Plane-wave PAW DFT on slabs in the DFT code, with no zero-point terms. A learned potential proposed the structures, r²SCAN+rVV10 converged them, and any other method is a single point on those. This sort of step missed our check against measurements. Against 3 measured activation energies of hydrides' and HCl's sticking on Si(001) and Ge(001), with zero-point terms added and the lowest of our mechanisms for each, r²SCAN+rVV10 was off by 0.33 eV on average (98% of their mean size), and too low in each. On the same structures the error was 0.26 eV (77%) in HSE06-D3(BJ), 0.21 eV (62%) in rev-vdW-DF2, 0.19 eV (57%) in RPBE. An apparent activation energy of sticking is only a rough measure of the saddle's energy from the gas. RPBE has no dispersion term, so can put a state that dispersion binds, as it does a large adsorbed molecule, far too high. The methods' agreement is therefore also counted without it. A value “on a cluster” is a hybrid's on the slab, corrected to the named method on a cluster that is cut from it, and so isn't independent of that hybrid's."], "members": [{"member": "at the two atoms of one dimer (bare Ge and bare Ge)", "r²SCAN+rVV10": -1.82, "CCSD(T) on a cluster": -1.69, "HSE06-D3(BJ)": -1.81, "rev-vdW-DF2": -1.56, "RPBE": -1.2, "ωB97M-V": -1.72}, {"member": "at the two atoms of one dimer (bare Si and bare Ge)", "note": "Its own record lists a doubt.", "r²SCAN+rVV10": -2.19, "CCSD(T) on a cluster": -2.03, "HSE06-D3(BJ)": -2.18, "rev-vdW-DF2": -1.98, "RPBE": -1.6, "ωB97M-V": -2.09}, {"member": "at the two atoms of one dimer (bare Si and bare Si)", "note": "Its own record lists a doubt.", "r²SCAN+rVV10": -2.3, "CCSD(T) on a cluster": -2.11, "HSE06-D3(BJ)": -2.26, "rev-vdW-DF2": -2.09, "RPBE": -1.78, "ωB97M-V on a cluster": -2.21}], "agreement": {"margin": 0.03, "all methods but CCSD(T) on a cluster and RPBE and ωB97M-V on a cluster": {"on_each_member's_sign": {"agree": 3, "disagree": 0}, "on_each_pair's_order": {"agree": 3, "disagree": 0}}, "all methods": {"on_each_member's_sign": {"agree": 3, "disagree": 0}, "on_each_pair's_order": {"agree": 3, "disagree": 0}}, "HSE06-D3(BJ) against r²SCAN+rVV10": {"on_each_member's_sign": {"agree": 3, "disagree": 0}, "on_each_pair's_order": {"agree": 3, "disagree": 0}, "mean_difference": 0.02, "mean_absolute_difference_as_percent_of_the_mean_size": 1.0, "mean_absolute_difference_in_changes_between_members_as_percent_of_their_mean_size": 6.3}, "rev-vdW-DF2 against r²SCAN+rVV10": {"on_each_member's_sign": {"agree": 3, "disagree": 0}, "on_each_pair's_order": {"agree": 3, "disagree": 0}, "mean_difference": 0.227, "mean_absolute_difference_as_percent_of_the_mean_size": 10.8, "mean_absolute_difference_in_changes_between_members_as_percent_of_their_mean_size": 10.4}, "ωB97M-V against r²SCAN+rVV10": {"on_each_member's_sign": {"agree": 2, "disagree": 0}, "on_each_pair's_order": {"agree": 1, "disagree": 0}, "mean_difference": 0.1, "mean_absolute_difference_as_percent_of_the_mean_size": 5.0, "mean_absolute_difference_in_changes_between_members_as_percent_of_their_mean_size": 0.0}, "CCSD(T) on a cluster against r²SCAN+rVV10": {"on_each_member's_sign": {"agree": 3, "disagree": 0}, "on_each_pair's_order": {"agree": 3, "disagree": 0}, "mean_difference": 0.16, "mean_absolute_difference_as_percent_of_the_mean_size": 7.6, "mean_absolute_difference_in_changes_between_members_as_percent_of_their_mean_size": 12.5}, "RPBE against r²SCAN+rVV10": {"on_each_member's_sign": {"agree": 3, "disagree": 0}, "on_each_pair's_order": {"agree": 3, "disagree": 0}, "mean_difference": 0.577, "mean_absolute_difference_as_percent_of_the_mean_size": 27.4, "mean_absolute_difference_in_changes_between_members_as_percent_of_their_mean_size": 20.8}}}]}